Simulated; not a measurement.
{"defect": "a vacancy of O", "passivant": "OH", "place": "0.8 Å into the Si from interface 1, Si(001) under SiO₂", "stack": "SiO₂ on Si(001) (model 2)", "series": ["the passivants of one O vacancy (at O238, a vacancy of O) in a stack of SiO₂ on Si(001) (model 2), by the passivant"], "model": "The clean cell has 257 atoms and is 12.2 × 12.2 Å in the plane. It repeats 18 Å of Si and 12 Å of amorphous SiO₂, with no vacuum. In the plane the Si has r²SCAN's lattice constant (a = 5.444 Å). The film is one small, fully bonded network of about 2.2 g/cm³, which stands in for the glass. The channel's atoms with one, two and three bonds to O number 5, 4 and 3 at interface 1, and 3, 4 and 5 at interface 2. The cell is one of 48 networks that were annealed by switching bonds under a model of springs, with six H atoms on chosen sorts of site. The learned potential PET-MAD relaxed the lowest, and r²SCAN chose among eight for a low energy, a clean gap, a small field in the channel and a usual density. The cell was aged until 47 anneals and pushes with PET-MAD proposed nothing that r²SCAN put 0.01 eV lower. r²SCAN then relaxed its atoms and its period. A real interface has many local structures, and this is only one.", "method": "Plane-wave PAW DFT in our DFT code, with waves that fade out about a cutoff of 510 eV and end at 561, the one k-point (¼, ¼, ¼) and 0.01 eV of Gaussian smearing. The meta-GGA r²SCAN and the screened hybrid HSE06 each relaxed all the atoms, at a fixed lattice. The learned potential PET-MAD, which knows no charge, relaxed 46 starts of the bare defect and 62 with the passivant, and proposed their forms. Rough neutral single points, and then the relaxed states' orbitals, suggested which charges could be stable with the Fermi level between about -1.6 and 2.7 eV on HSE06's scale below. No charge past ±4 was tried, nor past ±2 in a cell that differs from the clean one only by an O atom or an added H. r²SCAN relaxed the likeliest forms, and any that were built by rule, with the charge +2, +1, 0, −1 or −2 when bare and +1, 0 or −1 with the passivant. In each charge that the bare defect or the passivated one held, it also relaxed any new form among the lowest two that another learned potential found from those forms and 32 or more distortions. For the bare and the passivated defect that search had two rounds, whose starts and forms are counted together, repeats included. The second had more and other distortions, and handed up to twice as many forms to r²SCAN. HSE06 relaxed the lowest of them, and further starts. Each charge's lowest state was then solved again with a free spin and a search for lower electronic states. A charge counts only if it stays at the defect, and its periodic images are removed by this study's own solution of Komsa and Pasquarello's model for layered dielectrics. The single points are only of the charges that HSE06 holds. So small a cell can't show a shallow level. A layer's band edges are calculated apart, in the same functional on a k-mesh, and lined up by the potential at its inner atoms. They are the bulk material's, and lack a thin layer's confinement, though a monolayer's are those of the lone sheet. A crystal's have r²SCAN's shift from spin–orbit coupling, which nothing else has, and a glass's lie in the tails of its bands. No energy has vibrations or temperature.", "known_errors": "Against 10 measured activation energies of H₂'s reaction with dangling bonds and of the H's loss, with zero-point terms, HSE06 was 0.35 eV off on average (16% of their size). That missed our marks, but beat predicting no change between like cases. The others' mean misses were: HISS 0.36 eV (17%), r²SCAN 0.39 eV (18%). At the Si and Ge of a channel, its barriers counted from H₂ in the gas were on average 0.33 eV too low (21%), and its energies to free an H atom 0.48 eV too high (18%). Some of the measured barriers count from H₂ dissolved in the oxide, which could move that first error by 0.1 eV (6%) either way. Those are all in Si, SiGe, SiC or SiO₂, and no other material's, passivant's or step's energy was checked. r²SCAN's anharmonic X–H stretches were on average 2.6% from 12 measured ones, some of them on free surfaces. That failed our check, as it did no better between like cases than predicting no change. Against 10 measured levels of dangling bonds at Si and SiC under SiO₂, HSE06 was 0.58 eV off on average (28% of the gap). That failed our check, as it did no better between like cases than predicting no change. On Si its +1/0 levels were on average 0.31 eV too low (28%), and its 0/−1 levels 0.13 eV too high (12%). On SiC those of a C adatom over a second-layer C, which may not be the measured centre, were 2.01 eV too high (62%). Against 46 measured levels of main-group defects in bulk crystals, placed in the middle of such stacks' channels, HSE06 gave a value for 43, and was 0.13 eV off on average (7% of the gap). That missed our marks, but beat predicting no change between like cases. Against 24 measured levels of transition metals placed likewise, HSE06 was 0.18 eV off on average (13% of the gap). That passed our check. Against 9 measured levels in insulators, which are less surely assigned, HSE06 gave a value for 7, and was 0.54 eV off on average (8% of the insulator's calculated gap), mostly too low. That missed our marks, but beat predicting no change between like cases. Against 36 measured valence offsets at insulators, HSE06 was 0.73 eV off on average (36% of their size), mostly too low. That missed our marks, but beat predicting no change between like cases. HSE06's isotropic hyperfine couplings were a median of 22% from 9 measured ones. That missed our marks, but beat predicting no change between like cases. This stack's HSE06 barrier for holes from Si into amorphous SiO₂, as a mean over its interfaces, is 0.73 eV (16%) under the median of 4 laboratories' measurements. This stack's HSE06 barrier for electrons from the valence edge of Si into amorphous SiO₂, as a mean over its interfaces, is 0.51 eV (12%) under the median of 2 laboratories' measurements. A 4×4 k-mesh moved r²SCAN's formation energies of seven defects by up to 0.03 eV (about 1%) in a stack on Si that is 12 Å wide, and a Si vacancy's by 0.18 eV (about 5%) in one of 11 Å. The search for forms had one round unless the method says two, and it can miss a lower one, above all in a glass. After one round, a harder search put some charge over 0.1 eV lower in r²SCAN in 18 of 70 random defects, by 0.55 eV on average (19% of those formation energies) and up to 1.3. After two, a third round did so in 8 of 50 others, by 0.47 eV on average (23% of those formation energies) and up to 1.0. A state with fewer than two unpaired electrons had our DFT code's light search for lower electronic states, and its standard one lowered none of 180 such states. In 139 defects, VASP's r²SCAN levels on the same structures differed by 0.02 eV on average (0.8% of the first layer's HSE06 gap). In 73 cases drawn at random, a wider search from another seed found a passivated form over 0.1 eV lower in r²SCAN for 21, by up to 3.44 eV (74% of its binding energy). In 69 cases, VASP's r²SCAN binding energy on the same structures differed by 0.03 eV on average (0.5%).", "notes": ["In each charge the search preferred forms in which each group stays whole. One with other bonds can be lower.", "Bare: Other charges were tried only in r²SCAN, which gave none that HSE06 took up. This cell can't show a shallow level.", "With the passivant: At a level outside the gap of Si, one of the two charges would in time give its carrier to those bands. It stays at the defect here, since this thin cell's gap is wider or its own atoms hold it."], "conventions": "Edges, levels and orbitals count from each functional's own valence edge of Si, where that layer comes nearest to the bare defect. A built-in field makes that edge vary with depth, which moves any energy that changes the charge. A binding energy is what it takes to remove the passivant, and a reaction energy is negative where passivation gives energy off. An energy at an edge or at mid-gap has the Fermi level there in Si, and each defect in its lowest held charge. Atoms keep their numbers in the clean stack, added ones follow those, and z runs across the layers. Each near atom is at its periodic image nearest the defect, so a bond may cross the cell's edge. An IAO charge is an atom's charge in our DFT code's intrinsic atomic orbitals.", "band_edges_eV": {"HSE06": {"Si": {"valence": 0.0, "conduction": 1.13}, "amorphous SiO₂": {"valence": -3.76, "conduction": 3.71}}, "HISS": {"Si": {"valence": 0.0, "conduction": 1.41}, "amorphous SiO₂": {"valence": -4.24, "conduction": 4.3}}, "TASK": {"Si": {"valence": 0.0, "conduction": 1.0}, "amorphous SiO₂": {"valence": -3.48, "conduction": 5.02}}, "r²SCAN": {"Si": {"valence": 0.0, "conduction": 0.76}, "amorphous SiO₂": {"valence": -3.16, "conduction": 3.2}}, "G₀W₀ from HSE06, in the bulk crystal, on HSE06's scale, with no like correction to the defect's levels": {"known_error": "G₀W₀'s edges aren't shown to be better than the hybrids'. It has no vertex terms or vibrations, its gap of Si is 1.41 eV, or 26% over the 1.12 measured at room temperature, and a start from r²SCAN made seven crystals' gaps 6 to 15% narrower.", "Si": {"valence": -0.55, "conduction": 0.86}}}, "binding_energy_eV": {"against a free OH radical": {"with both in charge 0": {"HSE06": 2.82, "HISS": 2.87, "r²SCAN": 3.02}, "at the valence edge": {"HSE06": 4.12, "HISS": 4.46, "r²SCAN": 4.01}, "at mid-gap": {"HSE06": 3.56, "HISS": 3.75, "r²SCAN": 3.63}, "at the conduction edge": {"HSE06": 3.0, "HISS": 3.05, "r²SCAN": 3.25}}}, "reaction_energy_at_mid-gap_eV": {"exchanging atoms with H₂ molecules and O₂ molecules": {"HSE06": -3.17, "HISS": -3.52, "r²SCAN": -3.18}, "from H₂O, giving off 1/2 H₂": {"HSE06": -0.56, "HISS": -0.76, "r²SCAN": -0.7}}, "effect on the gap of Si": {"bare, it is neutral across the gap; with the passivant, it has the charge +1 across the gap, as a fixed charge or an ionised donor": ["HSE06", "HISS", "r²SCAN"], "bare, it is neutral across the gap; with the passivant, it has a deep level in the gap": ["TASK"]}, "lowest_held_charges_as_the_Fermi_level_rises_through_that_gap": {"bare": {"HSE06": ["0"], "HISS": ["0"], "TASK": ["0"], "r²SCAN": ["0"]}, "passivated": {"HSE06": ["+1"], "HISS": ["+1"], "TASK": ["+1", "−1"], "r²SCAN": ["+1"]}}, "charge_transition_levels_eV": {"bare": "No deep level was found.", "passivated": {"+1/0, which are never the lowest together in HSE06": {"HSE06": 1.31, "HISS": 1.58, "TASK": 1.17, "r²SCAN": 0.99}, "+1/−1": {"HSE06": 1.14, "HISS": 1.42, "TASK": 0.74, "r²SCAN": 0.84}, "0/−1, which are never the lowest together in HSE06": {"HSE06": 0.98, "HISS": 1.25, "TASK": 0.3, "r²SCAN": 0.69}}}, "agreement_of_the_functionals": {"spread_of_the_binding_energy_at_mid-gap": "0.19 eV, or 5% of HSE06's binding energy", "all_give_the_reaction_with_the_elements_one_sign": true}, "bare_at_mid-gap_in_HSE06": [{"charge": "0", "net_spin_moment_mu_B": 0, "atoms": [{"atom": "Si5", "bonds_angstrom": {"O226": 1.641, "Si111": 2.443, "Si128": 2.445, "Si120": 2.478}, "bond_angles_degrees": [98.3, 110.1, 110.7, 111.8, 112.5, 112.8], "iao_charge": 0.57, "iao_charge_in_the_clean_stack": 1.03}, {"atom": "Si128", "bonds_angstrom": {"Si131": 2.334, "Si119": 2.346, "Si114": 2.385, "Si5": 2.445}, "bond_angles_degrees": [94.9, 98.4, 105.4, 108.9, 113.0, 136.3], "iao_charge": -0.15, "iao_charge_in_the_clean_stack": 0.49}], "distances_across_the_defect_angstrom": {"Si5–Si128": 2.45}, "new_bonds_angstrom": {"Si5–Si128": 2.45}, "largest_move_of_a_host_atom_angstrom": {"within 5 Å": 0.74, "beyond": 0.49}, "included_correction_for_periodic_images_eV": 0.0}], "passivated_in_HSE06": [{"charge": "+1", "net_spin_moment_mu_B": 0, "atoms": [{"atom": "O258", "bonds_angstrom": {"H259": 1.011, "Si120": 1.742, "Si5": 1.791}, "bond_angles_degrees": [111.4, 112.2, 134.9], "iao_charge": -0.74}, {"atom": "H259", "bonds_angstrom": {"O258": 1.011}, "iao_charge": 0.4}, {"atom": "Si5", "bonds_angstrom": {"O226": 1.628, "O258": 1.791, "Si111": 2.392, "Si128": 2.399}, "bond_angles_degrees": [91.2, 106.2, 108.1, 112.5, 119.3, 119.7], "iao_charge": 0.98, "iao_charge_in_the_clean_stack": 1.03}, {"atom": "Si128", "bonds_angstrom": {"Si131": 2.337, "Si119": 2.361, "Si114": 2.365, "Si5": 2.399}, "bond_angles_degrees": [97.8, 103.0, 103.2, 109.1, 112.8, 130.7], "iao_charge": -0.16, "iao_charge_in_the_clean_stack": 0.49}, {"atom": "Si120", "bonds_angstrom": {"O256": 1.65, "O258": 1.742, "Si109": 2.333, "Si107": 2.357}, "bond_angles_degrees": [97.5, 99.0, 111.1, 112.5, 116.2, 118.0], "iao_charge": 0.96, "iao_charge_in_the_clean_stack": 0.48}], "distances_across_the_defect_angstrom": {"Si5–Si128": 2.4}, "new_bonds_angstrom": {"Si5–Si128": 2.4, "Si5–O258": 1.79, "Si120–O258": 1.74, "O258–H259": 1.01}, "broken_bonds_angstrom": {"Si5–Si120": 3.26}, "largest_move_of_a_host_atom_angstrom": {"within 5 Å": 0.81, "beyond": 0.49}, "included_correction_for_periodic_images_eV": 0.09, "near_atoms_angstrom": {"O258": [-0.41, 0.36, -0.52], "H259": [-0.92, 0.57, 0.33], "Si5": [1.36, 0.35, -0.22], "O226": [1.15, 0.93, 1.29], "Si120": [-1.42, 0.44, -1.93], "O215": [-1.43, 1.27, 1.66], "Si153": [0.06, 1.92, 1.97], "Si128": [2.15, -1.89, -0.52], "O256": [-2.86, 0.03, -1.24], "Si119": [0.37, -2.93, -1.69], "Si109": [-0.35, -1.23, -3.16], "O211": [0.04, 3.37, 1.27], "Si111": [2.79, 1.74, -1.53], "Si133": [-3.03, 1.83, 1.78], "O225": [0.56, 2.1, 3.47], "Si107": [-1.51, 2.6, -2.87], "O234": [-4.07, 0.59, 2.03], "Si102": [3.36, 0.14, -3.17], "Si131": [3.04, -3.41, 1.01], "Si114": [4.08, -1.61, -1.86], "O191": [2.13, -3.57, 2.33]}}, {"charge": "0", "net_spin_moment_mu_B": 1, "atoms": [{"atom": "O258", "bonds_angstrom": {"H259": 0.997, "Si120": 1.717, "Si5": 1.841}, "bond_angles_degrees": [115.2, 115.5, 126.4], "iao_charge": -0.76}, {"atom": "H259", "bonds_angstrom": {"O258": 0.997}, "iao_charge": 0.4}, {"atom": "Si5", "bonds_angstrom": {"O226": 1.656, "O258": 1.841, "Si128": 2.352, "Si111": 2.372}, "bond_angles_degrees": [87.2, 106.6, 108.5, 109.3, 117.9, 127.2], "iao_charge": 0.79, "iao_charge_in_the_clean_stack": 1.03}, {"atom": "Si128", "bonds_angstrom": {"Si131": 2.331, "Si114": 2.349, "Si5": 2.352, "Si119": 2.362}, "bond_angles_degrees": [96.8, 102.2, 103.3, 107.6, 112.6, 133.9], "iao_charge": -0.16, "iao_charge_in_the_clean_stack": 0.49}, {"atom": "Si120", "bonds_angstrom": {"O256": 1.654, "O258": 1.717, "Si109": 2.329, "Si107": 2.36}, "bond_angles_degrees": [97.3, 97.7, 110.6, 114.9, 116.5, 117.5], "iao_charge": 0.95, "iao_charge_in_the_clean_stack": 0.48}], "distances_across_the_defect_angstrom": {"Si5–Si128": 2.35}, "new_bonds_angstrom": {"Si5–Si128": 2.35, "Si5–O258": 1.84, "Si120–O258": 1.72, "O258–H259": 1.0}, "broken_bonds_angstrom": {"Si5–Si120": 3.18}, "largest_move_of_a_host_atom_angstrom": {"within 5 Å": 0.79, "beyond": 0.47}, "hirshfeld_spins": {"Si5": 0.2, "Si128": 0.07, "Si111": 0.06, "Si127": 0.06}, "hyperfine_couplings_MHz": [{"atom": "Si5", "isotope": "Si-29", "isotropic": -82.3, "principal_values": [-119.8, -64.8, -62.4]}, {"atom": "Si127", "isotope": "Si-29", "isotropic": -64.7, "principal_values": [-75.1, -61.0, -58.1]}, {"atom": "O258", "isotope": "O-17", "isotropic": -66.4, "principal_values": [-73.7, -62.7, -62.7]}, {"atom": "Si111", "isotope": "Si-29", "isotropic": -40.1, "principal_values": [-45.6, -39.6, -35.2]}], "localised_orbitals": [{"eV": 1.2, "spin": "up", "filling": 1.0, "share_on_the_near_atoms": 0.57, "largest_shares": {"Si5": 0.19, "Si128": 0.07, "Si111": 0.06, "Si127": 0.06}}], "included_correction_for_periodic_images_eV": 0.0}, {"charge": "−1", "net_spin_moment_mu_B": 0, "atoms": [{"atom": "O258", "bonds_angstrom": {"H259": 0.961, "Si5": 1.665}, "bond_angles_degrees": [115.6], "iao_charge": -0.85}, {"atom": "H259", "bonds_angstrom": {"O258": 0.961}, "iao_charge": 0.4}, {"atom": "Si5", "bonds_angstrom": {"O226": 1.64, "O258": 1.665, "Si128": 2.41, "Si120": 2.42}, "bond_angles_degrees": [93.6, 98.3, 103.5, 117.0, 117.5, 119.1], "iao_charge": 0.98, "iao_charge_in_the_clean_stack": 1.03}, {"atom": "Si128", "bonds_angstrom": {"Si131": 2.328, "Si119": 2.346, "Si114": 2.384, "Si5": 2.41}, "bond_angles_degrees": [88.0, 96.0, 105.7, 113.5, 124.8, 127.4], "iao_charge": -0.14, "iao_charge_in_the_clean_stack": 0.49}, {"atom": "Si111", "bonds_angstrom": {"Si102": 2.344, "Si101": 2.4, "Si127": 2.418}, "bond_angles_degrees": [92.7, 100.5, 113.5], "iao_charge": -0.3, "iao_charge_in_the_clean_stack": -0.12}], "distances_across_the_defect_angstrom": {"Si5–Si128": 2.41}, "new_bonds_angstrom": {"Si5–Si128": 2.41, "Si5–O258": 1.67, "O258–H259": 0.96}, "broken_bonds_angstrom": {"Si5–Si111": 3.25}, "largest_move_of_a_host_atom_angstrom": {"within 5 Å": 1.1, "beyond": 0.6}, "localised_orbitals": [{"eV": 0.34, "spin": "both", "filling": 1.0, "share_on_the_near_atoms": 0.51, "largest_shares": {"Si111": 0.36, "Si101": 0.06}}], "included_correction_for_periodic_images_eV": 0.03}], "hydrogen's_vibrations_in_r²SCAN": {"charge": "+1", "stretches_with_only_that_bond's_atoms_moving_per_cm": [{"bond": "O258–H259", "length_angstrom": 1.019, "with_H": {"harmonic": 2692}, "with_D": {"harmonic": 1960, "anharmonic_fundamental": 1662}}]}, "higher_forms_with_the_passivant": {"charge +1": {"r²SCAN": [{"eV_higher": 0.42, "net_spin_moment_mu_B": 0, "new_bonds_angstrom": {"Si5–O258": 1.81, "Si128–O258": 1.8, "O258–H259": 0.97}}, {"eV_higher": 0.45, "net_spin_moment_mu_B": 0, "new_bonds_angstrom": {"Si5–Si128": 2.41, "Si128–O258": 1.8, "Si131–O258": 1.76, "O258–H259": 0.98}, "broken_bonds_angstrom": {"Si128–Si131": 3.16}}, {"eV_higher": 1.52, "net_spin_moment_mu_B": 0, "new_bonds_angstrom": {"Si5–Si128": 2.43, "Si5–O258": 1.63, "O258–H259": 0.97}, "broken_bonds_angstrom": {"Si5–Si111": 3.96}}]}, "charge 0": {"r²SCAN": [{"eV_higher": 0.23, "net_spin_moment_mu_B": 1, "new_bonds_angstrom": {"Si5–Si128": 2.42, "Si5–O258": 1.65, "O258–H259": 0.96}, "broken_bonds_angstrom": {"Si5–Si111": 3.77}}, {"eV_higher": 0.29, "net_spin_moment_mu_B": 1, "new_bonds_angstrom": {"Si5–Si128": 2.43, "Si5–O258": 1.63, "O258–H259": 0.97}, "broken_bonds_angstrom": {"Si5–Si111": 3.77}}, {"eV_higher": 0.32, "net_spin_moment_mu_B": 1, "new_bonds_angstrom": {"Si5–O258": 1.83, "Si128–O258": 1.79, "O258–H259": 0.97}}, {"eV_higher": 0.51, "net_spin_moment_mu_B": 1, "new_bonds_angstrom": {"Si5–O258": 1.66, "O258–H259": 0.96}}, {"eV_higher": 0.73, "net_spin_moment_mu_B": 1, "new_bonds_angstrom": {"Si5–Si128": 2.49, "Si128–O258": 1.71, "O258–H259": 0.97}}]}, "charge −1": {"r²SCAN": [{"eV_higher": 0.09, "net_spin_moment_mu_B": 0, "new_bonds_angstrom": {"Si5–Si128": 2.43, "Si5–O258": 1.65, "O258–H259": 0.96}, "broken_bonds_angstrom": {"Si5–Si111": 3.33}}, {"eV_higher": 0.36, "net_spin_moment_mu_B": 0, "new_bonds_angstrom": {"Si5–Si128": 2.46, "Si128–O258": 1.78, "O258–H259": 0.96}}, {"eV_higher": 0.4, "net_spin_moment_mu_B": 0, "new_bonds_angstrom": {"Si5–O258": 1.65, "O258–H259": 0.98}}]}}, "run_times": ["r²SCAN relaxation in our DFT code, 13 runs (256 to 257 atoms): 65 to 368 s each on 16 vCPUs (AMD EPYC).", "search of the defect's forms with the learned potential PET-MAD, 5 runs (256 to 258 atoms): 298 to 1,028 s each on 16 vCPUs (AMD EPYC, Intel Xeon).", "r²SCAN single point with a search for lower states in our DFT code, 2 runs (256 to 257 atoms): 113 to 127 s each on 16 vCPUs (AMD EPYC).", "r²SCAN rough single points on the proposed forms in our DFT code, 8 runs (256 to 258 atoms): 35 to 133 s each on 16 vCPUs (AMD EPYC, AMD EPYC 9755, Intel Xeon 6975P-C).", "relaxations with a learned potential, and not DFT, 11 runs (256 to 258 atoms): 4 to 24 s each on one shared H100.", "HSE06 relaxation in our DFT code (257 atoms): 22 s on one H200.", "HSE06 single point with a search for lower states in our DFT code (257 atoms): 37 s on one H200.", "HSE06 relaxation in our DFT code (256 atoms): 215 s on 16 vCPUs (AMD EPYC).", "HSE06 single point with a search for lower states in our DFT code (256 atoms): 448 s on 32 vCPUs (AMD EPYC).", "HISS single point with a search for lower states in our DFT code (256 atoms): 455 s on 32 vCPUs (AMD EPYC).", "HISS single point with a search for lower states in our DFT code (257 atoms): 46 s on one H200.", "TASK single point with a search for lower states in our DFT code, 2 runs (256 to 257 atoms): 110 to 122 s each on 16 vCPUs (AMD EPYC).", "r²SCAN relaxation in our DFT code, 31 runs (257 to 258 atoms): 11 to 23 s each on one H100.", "r²SCAN single point with a search for lower states in our DFT code, 6 runs (258 atoms): 11 to 14 s each on one H100.", "HSE06 relaxation in our DFT code, 3 runs (258 atoms): 16 to 32 s each on one H100.", "HSE06 single point with a search for lower states in our DFT code, 3 runs (258 atoms): 34 to 39 s each on one H100.", "HISS single point with a search for lower states in our DFT code, 3 runs (258 atoms): 49 to 50 s each on one H100.", "TASK single point with a search for lower states in our DFT code, 3 runs (258 atoms): 12 to 14 s each on one H100.", "r²SCAN displacements of hydrogen in our DFT code (258 atoms): 481 s on 16 vCPUs (AMD EPYC 9755)."]}